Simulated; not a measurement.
{"formula": "LiBaPuS3", "space_group": "Cmcm", "property": "refractive index and optical absorption", "method": {"name": "r²SCAN by independent particles, moved to HSE06's gap, without excitons, local fields, phonons or spin–orbit coupling", "program": "dft", "known_error": "We have no test on magnets, and in our tests on 54 other crystals with direct gaps over 1.2 eV, it missed the refractive index measured below the gap by 3% on average."}, "notes": ["Spin–orbit coupling, which is left out, splits a partly filled f shell, and may change the gap and this spectrum markedly.", "The onsets share the error of HSE06's gap. We have no test on such magnets, and in our tests on four magnetic dioxides of actinides HSE06 missed the measured gap by 0.3 eV on average.", "The remaining notes are on the crystal's structure and ground state.", "A partly filled 5f shell has several states in r²SCAN, and a calculation can end in one that is up to 0.1 eV per atom above the lowest, with another gap and another ranking of the magnetic orders.", "r²SCAN puts the filled 5f levels of plutonium too high and the empty ones too low, so the real gap may be much wider than r²SCAN's.", "The ground state's two gaps alone don't show whether spin–orbit coupling has inverted the bands.", "With spin–orbit coupling a gap in r²SCAN is usually too narrow, unless the bands are inverted, so it needn't be nearer the real one than the gap without.", "r²SCAN can choose the wrong magnetic order, or give one to a crystal that really has none."], "caution": "Some of these results are doubtful; see the notes after them.", "values": {"refractive_index_at_long_wavelengths": 2.28, "electronic_permittivity": 5.19, "refractive_index_at_589_nm": 2.49, "refractive_index_at_589_nm_by_polarisation": {"along a": 2.76, "along b": 2.3, "along c": 2.4}, "birefringence_at_long_wavelengths": 0.183, "birefringence_at_589_nm": 0.455, "abbe_number": null, "onset_of_direct_absorption_at_1_per_μm_eV": 2.15, "onset_above_band_gap_eV": 0.41, "onset_of_direct_absorption_at_10_per_μm_eV": 3.83, "direct_absorption_at_589_nm_per_μm": 0.46, "efficiency_of_an_ideal_solar_cell_0.5_μm_thick_by_direct_absorption_percent": 15.8}, "structure": {"cell": {"a": 4.186, "b": 13.483, "c": 10.507}, "sites": [["Li", "4c", 0, 0.4726, 0.25], ["Ba", "4c", 0, 0.7458, 0.25], ["Pu", "4a", 0, 0, 0], ["S", "4c", 0, 0.068, 0.25], ["S", "8f", 0, 0.3692, 0.0652]], "relaxed_in": "r²SCAN", "starting_structure": "a calculated one from the Open Quantum Materials Database"}, "ground_state": {"method": "r²SCAN", "program": "dft", "energy_above_hull_meV_per_atom": 0, "magnetic_order": "antiferromagnetic", "kind_of_order_is_decided_in_this_method": false}, "notes_on_the_results": {"notes": ["Every transition is moved up by 1.21 eV, which makes the least direct gap 2.00 eV, as in HSE06. The band gap in HSE06 is 1.74 eV, and without phonons nothing is absorbed between the two.", "The transition across r²SCAN's least direct gap is forbidden or nearly so: its Kane energy 2|p|²/m is under 0.01 eV. No transition at that point up to 3.0 eV higher has a mean Kane energy of 1 eV.", "Some polarisation reaches 1 per μm at 2.11 eV, and at 2.32 eV all of them do, a spread of 0.20 eV. By axis, it is first reached at 2.11 eV along a, 2.18 eV along b and 2.30 eV along c.", "Up to 9 eV, the mean ε₂, smoothed by 0.1 eV, has peaks of 1.1 at 2.9 eV, 3.0 at 4.2 eV, 6.8 at 6.2 eV and 7.9 at 7.9 eV.", "Light of 589 nm lies above the direct gap, so the index there is the real part of a complex one, which we haven't tested and which can change fast with the wavelength. The mean index rises by 0.0664 from 656 to 486 nm, for an Abbe number of 22.5, which doesn't count, since the crystal absorbs at or near those wavelengths.", "The mean indices, the absorption, its onsets and the efficiency are from n and k averaged over the three principal polarisations, whose permittivities are the eigenvalues of the complex tensor. The electronic permittivity is the mean of those eigenvalues in the static limit, and so needn't be the mean index squared. At 589 nm the three polarisations have indices of 2.30, 2.40 and 2.76, and coefficients 4πk/λ of 0.38, 0.13 and 0.87 per μm. Where the polarisations differ much, a real film or powder can be far from their mean, depending on its grains' size and orientation.", "Sunlight (AM1.5G) offers 21.4 mA/cm² above the band gap of 1.74 eV, of which a film 500 nm thick on a mirror, with no reflection at its front, absorbs 12.0 by direct transitions. With only the radiative loss of a perfect absorber with that gap, a film's efficiency would be 15.8%. That is as uncertain as the absorption near the edge.", "The shift exceeds the gap that it corrects, so the strength of the absorption near the edge is uncertain. Where that absorption is strong, the index is uncertain too, even at long wavelengths. In a magnet one shift for all transitions is crude, and those within an ion's own shell, which colour many such crystals, are missing. Its magnetic order, with its orbitals, has less symmetry than the given structure, and so adds to any difference between polarisations. Domains, or warmth, would average that part out. With Pu, spin–orbit coupling could lower the edge by anything from almost nothing to about 1.2 eV, and no value from this spectrum is corrected for that. If p, d or f levels of Pu form a band edge, spin–orbit coupling mixes them, which can brighten a weak or forbidden transition, though not one that parity forbids, and can shrink the spread between polarisations. r²SCAN misplaces the f levels of Pu, so the transitions from or to them are unreliable.", "The remaining notes are on the crystal's structure and ground state.", "The ground state's moments on plutonium are the spins alone, without the orbital moments that spin–orbit coupling brings. The real moments on plutonium, and their order, may be quite different, or they may vanish."]}, "run_times": {"this_property": ["HSE06 single point with band energies (24 atoms, 15 k-points, bands at 9 k-points, spin-polarised): 24 min on 16 vCPUs (Intel Xeon).", "HSE06 single point with band energies (24 atoms, 15 k-points, bands at 9 k-points, spin-polarised): 11 min on 32 vCPUs (Intel Xeon).", "PBEsol+U single point, 2 runs (24 atoms, 12 k-points, spin-polarised): 50 s to 2.6 min each on 4 vCPUs (Intel Xeon).", "PBEsol+U search for the lowest filling of the orbitals (24 atoms, 12 k-points, spin-polarised, light settings): 4.8 min on 4 vCPUs (Intel Xeon).", "r²SCAN single point with independent-particle optics, 2 runs (24 atoms, 96 k-points, spin-polarised): 4.9 min (1 k-point for the optics, 104 empty bands) and 51 min (176 empty bands, k·p interpolation between the k-points) on 16 vCPUs (Intel Xeon).", "Together these used 28 vCPU-hours."]}}